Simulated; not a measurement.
{"material": "amorphous Sc₀.₇Si₀.₃O₁.₆₅ on InGaAs₂", "family": "amorphous insulators on silicon, germanium and other cubic channels", "design": {"channel": "InGaAs2", "host": "Sc", "guest": "Si", "share": 0.3, "nitrogen": 0}, "what": "one periodic stack of amorphous Sc₀.₇Si₀.₃O₁.₆₅ and InGaAs₂(001), with two interfaces", "formula": "Ga24In24Sc40As40O106Si17", "method": "A stack is periodic, with two abrupt interfaces on InGaAs₂(001), and has no native oxide, interlayer, hydrogen or fixed charge. Both of the channel's faces end in Ga and In. The insulator has just enough extra anions to take the electrons of the faces' cut bonds. The channel is an unstrained, ordered cell of eight atoms, and not a random alloy. The insulator was melted and quenched between the faces by the learned potential PET-MAD, with every mass set to 25 u, under restraints that keep the channel whole, its back bonds free of anions, the anions apart and the film unpolarised. Then r²SCAN relaxed it for up to about eight steps at one k-point, with the channel's inner planes held, and lined up the two sides by the potentials at their atoms. The insulator's edges are medians over 6 cells of the glass alone, which PET-MAD quenched and r²SCAN relaxed. They are from PBE0 with 1/ε∞ of exact exchange, in one snapshot of PET-MAD's zero-point and 300 K vibrations. The channel's edges are HSE06's at r²SCAN's lattice, with the valence edge raised as spin–orbit coupling raises r²SCAN's. The code is our DFT code, but for the channel's lattice and spin–orbit shift and the glass's ε∞, which are VASP's.", "check_against_measurements": {"summary": "This method failed its check, against internal photoemission from one group on 12 channels and photoemission from seven groups on silicon. Between channels, a change in the insulator's conduction edge over the channel's valence edge was 0.68 eV off (root mean square), where 0.5 was allowed and predicting no change gives 0.70. A change of insulator was 0.69 eV off for electrons, against 0.64, and 0.87 for holes, against 0.92. Without silica, both were about twice as far off as predicting no change. Against internal photoemission, the conduction edges of insulators other than silica lay 0.5 eV too low on silicon, on average, and 0.5 eV too high on germanium. Barriers for holes were 0.7 eV too high on average, and Al₂O₃'s and HfO₂'s on silicon 0.9 to 2.3 eV too high. Nine of the alloy channels weren't compared, SiGe among them. The channel's gap, which the barrier for electrons subtracts, is unchecked, as are the density, the permittivity and the bonds.", "properties": {}}, "caveats": ["The potential feels no long-range field, and it sets where the ions near the interface end up, and so the interface's dipole. Melting eight pairs again in r²SCAN moved their mean barriers by up to 0.7 eV, and the standard errors leave that out.", "A stack has a gap if r²SCAN gives it over 0.3 eV at its one k-point. The others are averaged in, and the mean is unsound if they are the majority.", "By our own rule, a cell is partly crystallised if its cations' strongest Bragg peak is over half a perfect crystal's. Glassy ones have 0.15 to 0.4 of it, and some lie between.", "The hybrid's gaps of these glasses can miss those of real films by about 2 eV either way. Silica's is 9.9 eV against a measured 8.9 (Afanas'ev and Stesmans, 2000)."], "this_stack": {"electron_barrier_ev": 4.006, "hole_barrier_ev": 2.313, "r2scan_gap_at_one_k_point_ev": 1.063}, "mean_of_all_stacks": {"electron_barrier_ev": 3.432, "hole_barrier_ev": 2.887, "percent_with_a_gap": 100.0}, "partly_crystallised": false, "strongest_bragg_peak_of_the_cations": 0.182, "mean_atom_of_the_channel_faces": {"bonds_to_insulator_anions": 2.062, "bonds_to_insulator_cations": 0.125, "bonds_along_the_face": 0.0, "share_with_under_four_bonds": 0.062}, "largest_force_left_ev_angstrom": 0.066, "quench_ps": 13.8, "structure_from_learned_potential": {"lattice_angstrom": [[11.782, 0.0, 0.0], [0.0, 11.782, 0.0], [0.0, 0.0, 33.446]], "sites_fractional": [["Ga", 0.0319, 0.0607, 0.4467], ["In", 0.2601, 0.2533, 0.4398], ["Ga", 0.0159, 0.5248, 0.4305], ["In", 0.2115, 0.7286, 0.4316], ["Ga", 0.5229, 0.9988, 0.4332], ["In", 0.7162, 0.2396, 0.4447], ["Ga", 0.479, 0.4833, 0.4312], ["In", 0.7212, 0.7303, 0.443], ["As", 0.1196, 0.3768, 0.3947], ["As", 0.3874, 0.121, 0.3948], ["As", 0.1094, 0.8949, 0.3977], ["As", 0.3844, 0.6361, 0.3958], ["As", 0.6208, 0.3781, 0.3938], ["As", 0.8831, 0.1392, 0.4025], ["As", 0.6267, 0.8702, 0.3923], ["As", 0.8832, 0.6449, 0.3956], ["Ga", 0.0003, 0.2543, 0.3531], ["In", 0.2527, 0.0006, 0.3513], ["Ga", 0.0053, 0.7628, 0.3512], ["In", 0.2519, 0.5013, 0.3512], ["Ga", 0.5, 0.25, 0.352], ["In", 0.7629, 0.0099, 0.3528], ["Ga", 0.5005, 0.752, 0.35], ["In", 0.7561, 0.5053, 0.3514], ["As", 0.1151, 0.125, 0.3082], ["As", 0.385, 0.375, 0.3082], ["As", 0.1151, 0.625, 0.3082], ["As", 0.385, 0.875, 0.3082], ["As", 0.6151, 0.125, 0.3082], ["As", 0.885, 0.375, 0.3082], ["As", 0.6151, 0.625, 0.3082], ["As", 0.885, 0.875, 0.3082], ["Ga", 0.0, 0.0, 0.2642], ["In", 0.25, 0.25, 0.2642], ["Ga", 0.0, 0.5, 0.2642], ["In", 0.25, 0.75, 0.2642], ["Ga", 0.5, 0.0, 0.2642], ["In", 0.75, 0.25, 0.2642], ["Ga", 0.5, 0.5, 0.2642], ["In", 0.75, 0.75, 0.2642], ["As", 0.1151, 0.375, 0.2202], ["As", 0.385, 0.125, 0.2202], ["As", 0.1151, 0.875, 0.2202], ["As", 0.385, 0.625, 0.2202], ["As", 0.6151, 0.375, 0.2202], ["As", 0.885, 0.125, 0.2202], ["As", 0.6151, 0.875, 0.2202], ["As", 0.885, 0.625, 0.2202], ["Ga", 0.0, 0.25, 0.1761], ["In", 0.25, 0.0, 0.1761], ["Ga", 0.0, 0.75, 0.1761], ["In", 0.25, 0.5, 0.1761], ["Ga", 0.5, 0.25, 0.1761], ["In", 0.75, 0.0, 0.1761], ["Ga", 0.5, 0.75, 0.1761], ["In", 0.75, 0.5, 0.1761], ["As", 0.1151, 0.125, 0.1321], ["As", 0.385, 0.375, 0.1321], ["As", 0.1151, 0.625, 0.1321], ["As", 0.385, 0.875, 0.1321], ["As", 0.6151, 0.125, 0.1321], ["As", 0.885, 0.375, 0.1321], ["As", 0.6151, 0.625, 0.1321], ["As", 0.885, 0.875, 0.1321], ["Ga", 0.0048, 0.0004, 0.0896], ["In", 0.2509, 0.2472, 0.0882], ["Ga", 0.9967, 0.5076, 0.0854], ["In", 0.2535, 0.744, 0.0867], ["Ga", 0.5034, 0.9995, 0.0871], ["In", 0.7535, 0.2479, 0.0853], ["Ga", 0.5086, 0.4994, 0.0849], ["In", 0.7523, 0.7435, 0.0842], ["As", 0.1291, 0.3871, 0.0442], ["As", 0.383, 0.1207, 0.0435], ["As", 0.1134, 0.8747, 0.0471], ["As", 0.3972, 0.6295, 0.0392], ["As", 0.6282, 0.3764, 0.0372], ["As", 0.9039, 0.127, 0.0429], ["As", 0.6213, 0.8797, 0.0394], ["As", 0.8812, 0.6186, 0.0343], ["Ga", 0.0223, 0.2661, 0.0004], ["In", 0.2701, 0.9686, 0.0024], ["Ga", 0.9907, 0.7716, 0.9977], ["In", 0.2858, 0.4778, 0.9983], ["Ga", 0.4895, 0.2538, 0.0009], ["In", 0.7856, 0.984, 1.0], ["Ga", 0.4952, 0.7711, 0.9928], ["In", 0.7802, 0.4647, 0.981], ["Sc", 0.7269, 0.0305, 0.6746], ["O", 0.4308, 0.2882, 0.7033], ["Si", 0.5546, 0.3475, 0.7061], ["Si", 0.0407, 0.4521, 0.8007], ["O", 0.1659, 0.105, 0.8857], ["Sc", 0.1801, 0.8127, 0.9226], ["O", 0.8846, 0.5349, 0.6218], ["O", 0.3114, 0.1004, 0.6976], ["Si", 0.8813, 0.0786, 0.5784], ["O", 0.4012, 0.729, 0.5606], ["O", 0.555, 0.7264, 0.9443], ["Sc", 0.5895, 0.4667, 0.7925], ["O", 0.5069, 0.522, 0.4856], ["O", 0.1542, 0.0803, 0.54], ["Sc", 0.806, 0.886, 0.8276], ["O", 0.6375, 0.1339, 0.8861], ["Sc", 0.23, 0.7416, 0.5736], ["Sc", 0.3463, 0.3371, 0.613], ["O", 0.207, 0.2609, 0.584], ["O", 0.6001, 0.7351, 0.4913], ["O", 0.5034, 0.971, 0.877], ["Si", 0.8199, 0.4699, 0.5005], ["O", 0.3209, 0.5086, 0.8693], ["O", 0.7447, 0.504, 0.7707], ["Sc", 0.1491, 0.2506, 0.5241], ["O", 0.8327, 0.5018, 0.5469], ["O", 0.1546, 0.8621, 0.5444], ["Sc", 0.3253, 0.5257, 0.8096], ["O", 0.4213, 0.0107, 0.5526], ["O", 0.7477, 0.7745, 0.7872], ["Sc", 0.4943, 0.8573, 0.5344], ["O", 0.6113, 0.9152, 0.5755], ["Si", 0.2689, 0.008, 0.6646], ["Sc", 0.4359, 0.8264, 0.9083], ["O", 0.675, 0.0084, 0.8196], ["Si", 0.1076, 0.0945, 0.9301], ["O", 0.2167, 0.9025, 0.6873], ["O", 0.4784, 0.9386, 0.7294], ["O", 0.2392, 0.2896, 0.6642], ["O", 0.2298, 0.7255, 0.747], ["O", 0.3258, 0.2061, 0.5012], ["O", 0.6087, 0.7588, 0.7117], ["Si", 0.3024, 0.2382, 0.7042], ["O", 0.7582, 0.0894, 0.9487], ["Sc", 0.1031, 0.9708, 0.8371], ["O", 0.9771, 0.4223, 0.76], ["Sc", 0.248, 0.7435, 0.6882], ["O", 0.1088, 0.2066, 0.9583], ["Si", 0.6905, 0.2672, 0.6339], ["O", 0.5419, 0.258, 0.5199], ["O", 0.3154, 0.7185, 0.8186], ["O", 0.1527, 0.5907, 0.5641], ["Sc", 0.9356, 0.1921, 0.8247], ["O", 0.2527, 0.9242, 0.7912], ["Sc", 0.544, 0.6235, 0.6881], ["Sc", 0.6801, 0.1422, 0.7705], ["Sc", 0.5093, 0.8772, 0.6772], ["O", 0.9108, 0.3384, 0.97], ["Sc", 0.798, 0.6202, 0.812], ["O", 0.1232, 0.6055, 0.4613], ["O", 0.9707, 0.0773, 0.9213], ["O", 0.3697, 0.9667, 0.6331], ["O", 0.2536, 0.4862, 0.9376], ["Si", 0.6334, 0.0061, 0.8669], ["O", 0.6824, 0.5455, 0.8463], ["O", 0.4661, 0.9436, 0.4807], ["O", 0.3955, 0.3512, 0.9738], ["O", 0.601, 0.1139, 0.4599], ["Sc", 0.1915, 0.2286, 0.8], ["Sc", 0.7019, 0.3873, 0.8779], ["Sc", 0.6273, 0.8625, 0.7567], ["O", 0.7634, 0.344, 0.4951], ["Sc", 0.8266, 0.3747, 0.7441], ["Si", 0.6489, 0.1654, 0.9339], ["O", 0.3278, 0.5079, 0.629], ["O", 0.7152, 0.0073, 0.7346], ["O", 0.9283, 0.9999, 0.8413], ["O", 0.0318, 0.9563, 0.4859], ["O", 0.8628, 0.7444, 0.8546], ["Sc", 0.1636, 0.5486, 0.6259], ["O", 0.8039, 0.9942, 0.6085], ["O", 0.294, 0.9087, 0.8864], ["O", 0.5947, 0.5949, 0.6306], ["O", 0.025, 0.364, 0.5399], ["Sc", 0.8734, 0.2263, 0.9264], ["O", 0.9546, 0.1814, 0.5999], ["O", 0.5086, 0.723, 0.8646], ["Sc", 0.1032, 0.2277, 0.63], ["O", 0.402, 0.1821, 0.6042], ["O", 0.7263, 0.5653, 0.4818], ["O", 0.2251, 0.4001, 0.5057], ["O", 0.4022, 0.2388, 0.8832], ["O", 0.0467, 0.859, 0.8874], ["Si", 0.2553, 0.5841, 0.9034], ["Sc", 0.5166, 0.0585, 0.6075], ["Sc", 0.102, 0.5044, 0.5166], ["O", 0.2367, 0.2576, 0.7452], ["O", 0.8692, 0.4192, 0.6885], ["O", 0.7739, 0.7602, 0.5868], ["O", 0.8327, 0.2201, 0.7798], ["O", 0.9394, 0.4863, 0.4773], ["O", 0.3871, 0.87, 0.9698], ["Sc", 0.6104, 0.6079, 0.9026], ["O", 0.5386, 0.1552, 0.9609], ["Sc", 0.4586, 0.578, 0.593], ["O", 0.413, 0.7264, 0.6739], ["Sc", 0.4048, 0.0005, 0.7772], ["Sc", 0.6879, 0.2593, 0.5487], ["O", 0.6243, 0.3265, 0.8277], ["Si", 0.2231, 0.7898, 0.7888], ["O", 0.7331, 0.9225, 0.8848], ["Sc", 0.9001, 0.9241, 0.9087], ["O", 0.8013, 0.138, 0.5451], ["Sc", 0.917, 0.3827, 0.5854], ["O", 0.0571, 0.3265, 0.8232], ["O", 0.5991, 0.3429, 0.6591], ["O", 0.1693, 0.4985, 0.7959], ["Sc", 0.2809, 0.082, 0.5829], ["Sc", 0.0234, 0.6981, 0.8529], ["O", 0.7696, 0.1905, 0.6616], ["Sc", 0.7413, 0.5987, 0.5957], ["O", 0.6486, 0.2906, 0.7355], ["O", 0.3893, 0.3708, 0.4482], ["O", 0.3215, 0.6968, 0.9181], ["O", 0.3239, 0.126, 0.8208], ["O", 0.5402, 0.4785, 0.7207], ["O", 0.487, 0.612, 0.796], ["O", 0.7476, 0.524, 0.9244], ["O", 0.8553, 0.2784, 0.8718], ["O", 0.1784, 0.0698, 0.6335], ["O", 0.109, 0.185, 0.4652], ["O", 0.89, 0.8685, 0.9673], ["Sc", 0.3946, 0.3838, 0.9128], ["O", 0.0588, 0.5668, 0.6733], ["O", 0.4925, 0.8477, 0.7982], ["Si", 0.7213, 0.8764, 0.6034], ["O", 0.7512, 0.3493, 0.5993], ["O", 0.1993, 0.7125, 0.6299], ["O", 0.5146, 0.1332, 0.7836], ["O", 0.0986, 0.7946, 0.8111], ["O", 0.0804, 0.1092, 0.803], ["O", 0.6078, 0.5855, 0.5527], ["O", 0.9641, 0.9828, 0.5593], ["O", 0.5401, 0.4546, 0.9014], ["O", 0.1652, 0.985, 0.9517], ["O", 0.705, 0.2916, 0.9322], ["Sc", 0.4035, 0.3699, 0.5112], ["Sc", 0.4642, 0.113, 0.5051], ["Si", 0.604, 0.6018, 0.5056], ["O", 0.4188, 0.3892, 0.7989], ["Si", 0.9562, 0.4844, 0.6607], ["Si", 0.4584, 0.73, 0.8196], ["O", 0.0348, 0.3913, 0.6311], ["O", 0.4255, 0.4266, 0.5672], ["O", 0.108, 0.7358, 0.9667], ["O", 0.5685, 0.0441, 0.6624], ["Sc", 0.4703, 0.2492, 0.8253], ["O", 0.6813, 0.8672, 0.6494], ["Sc", 0.3394, 0.0736, 0.8773], ["O", 0.1359, 0.6372, 0.8897], ["O", 0.9638, 0.553, 0.8233], ["O", 0.6266, 0.1877, 0.6], ["Si", 0.076, 0.9681, 0.5319]]}, "structure_after_r2scan": {"lattice_angstrom": [[11.782, 0.0, 0.0], [0.0, 11.782, 0.0], [0.0, 0.0, 33.446]], "sites_fractional": [["Ga", 0.0242, 0.0515, 0.4484], ["In", 0.2519, 0.2456, 0.4423], ["Ga", 0.0066, 0.5186, 0.4336], ["In", 0.2051, 0.7202, 0.4352], ["Ga", 0.5174, 0.9912, 0.4358], ["In", 0.7075, 0.2309, 0.4469], ["Ga", 0.4709, 0.4749, 0.4336], ["In", 0.7161, 0.7269, 0.4464], ["As", 0.1135, 0.3731, 0.3969], ["As", 0.3836, 0.1167, 0.3968], ["As", 0.1052, 0.8877, 0.3995], ["As", 0.3791, 0.631, 0.3976], ["As", 0.6147, 0.3724, 0.3956], ["As", 0.878, 0.1365, 0.4036], ["As", 0.6218, 0.8633, 0.3942], ["As", 0.8774, 0.6414, 0.3978], ["Ga", 0.9967, 0.2514, 0.3538], ["In", 0.249, 0.996, 0.3526], ["Ga", 0.0012, 0.7583, 0.3522], ["In", 0.2471, 0.4969, 0.3524], ["Ga", 0.4958, 0.2457, 0.3528], ["In", 0.7584, 0.005, 0.3542], ["Ga", 0.4963, 0.7476, 0.3508], ["In", 0.7513, 0.5006, 0.3529], ["As", 0.1151, 0.125, 0.3082], ["As", 0.385, 0.375, 0.3082], ["As", 0.1151, 0.625, 0.3082], ["As", 0.385, 0.875, 0.3082], ["As", 0.6151, 0.125, 0.3082], ["As", 0.885, 0.375, 0.3082], ["As", 0.6151, 0.625, 0.3082], ["As", 0.885, 0.875, 0.3082], ["Ga", 0.0, 0.0, 0.2642], ["In", 0.25, 0.25, 0.2642], ["Ga", 0.0, 0.5, 0.2642], ["In", 0.25, 0.75, 0.2642], ["Ga", 0.5, 0.0, 0.2642], ["In", 0.75, 0.25, 0.2642], ["Ga", 0.5, 0.5, 0.2642], ["In", 0.75, 0.75, 0.2642], ["As", 0.1151, 0.375, 0.2202], ["As", 0.385, 0.125, 0.2202], ["As", 0.1151, 0.875, 0.2202], ["As", 0.385, 0.625, 0.2202], ["As", 0.6151, 0.375, 0.2202], ["As", 0.885, 0.125, 0.2202], ["As", 0.6151, 0.875, 0.2202], ["As", 0.885, 0.625, 0.2202], ["Ga", 0.0, 0.25, 0.1761], ["In", 0.25, 0.0, 0.1761], ["Ga", 0.0, 0.75, 0.1761], ["In", 0.25, 0.5, 0.1761], ["Ga", 0.5, 0.25, 0.1761], ["In", 0.75, 0.0, 0.1761], ["Ga", 0.5, 0.75, 0.1761], ["In", 0.75, 0.5, 0.1761], ["As", 0.1151, 0.125, 0.1321], ["As", 0.385, 0.375, 0.1321], ["As", 0.1151, 0.625, 0.1321], ["As", 0.385, 0.875, 0.1321], ["As", 0.6151, 0.125, 0.1321], ["As", 0.885, 0.375, 0.1321], ["As", 0.6151, 0.625, 0.1321], ["As", 0.885, 0.875, 0.1321], ["Ga", 0.0046, 0.9994, 0.0906], ["In", 0.2495, 0.2482, 0.0889], ["Ga", 0.9942, 0.507, 0.0857], ["In", 0.2522, 0.7443, 0.0872], ["Ga", 0.5038, 0.9981, 0.0877], ["In", 0.7518, 0.2482, 0.0856], ["Ga", 0.5069, 0.4988, 0.0857], ["In", 0.7523, 0.7424, 0.0845], ["As", 0.1238, 0.3837, 0.0452], ["As", 0.3781, 0.116, 0.0458], ["As", 0.1086, 0.8716, 0.0485], ["As", 0.3938, 0.6265, 0.041], ["As", 0.6215, 0.3748, 0.0391], ["As", 0.8996, 0.1218, 0.045], ["As", 0.6188, 0.8767, 0.0411], ["As", 0.8748, 0.6115, 0.0358], ["Ga", 0.0123, 0.2609, 0.0032], ["In", 0.265, 0.9652, 0.0041], ["Ga", 0.9864, 0.7629, 0.0002], ["In", 0.2785, 0.4775, 0.0003], ["Ga", 0.4816, 0.2521, 0.0046], ["In", 0.7855, 0.9754, 0.0017], ["Ga", 0.491, 0.7663, 0.9954], ["In", 0.7673, 0.4535, 0.9818], ["Sc", 0.7151, 0.017, 0.678], ["O", 0.4184, 0.2753, 0.708], ["Si", 0.5409, 0.3372, 0.7101], ["Si", 0.0268, 0.4427, 0.8069], ["O", 0.1496, 0.0897, 0.8875], ["Sc", 0.1752, 0.8033, 0.9259], ["O", 0.8733, 0.5238, 0.6251], ["O", 0.2974, 0.0889, 0.7014], ["Si", 0.8689, 0.0674, 0.5821], ["O", 0.3891, 0.7193, 0.563], ["O", 0.5495, 0.7198, 0.9474], ["Sc", 0.578, 0.4559, 0.7962], ["O", 0.497, 0.5146, 0.488], ["O", 0.1396, 0.071, 0.5436], ["Sc", 0.7882, 0.8811, 0.8306], ["O", 0.6312, 0.1324, 0.8922], ["Sc", 0.2177, 0.7317, 0.5754], ["Sc", 0.3351, 0.3259, 0.6155], ["O", 0.1969, 0.2494, 0.5869], ["O", 0.593, 0.7264, 0.4954], ["O", 0.4932, 0.9712, 0.8805], ["Si", 0.8098, 0.4585, 0.5031], ["O", 0.3174, 0.5029, 0.8722], ["O", 0.7337, 0.4946, 0.7753], ["Sc", 0.1386, 0.2403, 0.5262], ["O", 0.8211, 0.4874, 0.55], ["O", 0.1412, 0.8529, 0.5466], ["Sc", 0.3143, 0.518, 0.812], ["O", 0.4095, 0.0003, 0.5558], ["O", 0.7318, 0.7639, 0.7925], ["Sc", 0.4834, 0.8473, 0.537], ["O", 0.5976, 0.9025, 0.5796], ["Si", 0.256, 0.9965, 0.6681], ["Sc", 0.4313, 0.8219, 0.9114], ["O", 0.6678, 0.0125, 0.825], ["Si", 0.0876, 0.0788, 0.9311], ["O", 0.2015, 0.8919, 0.691], ["O", 0.4648, 0.9247, 0.732], ["O", 0.2274, 0.2789, 0.6671], ["O", 0.2221, 0.7125, 0.7507], ["O", 0.3149, 0.1957, 0.5044], ["O", 0.5937, 0.7433, 0.7142], ["Si", 0.2892, 0.2274, 0.7072], ["O", 0.7508, 0.0905, 0.9557], ["Sc", 0.0894, 0.9598, 0.8385], ["O", 0.9634, 0.4147, 0.7661], ["Sc", 0.2321, 0.7321, 0.691], ["O", 0.0753, 0.1978, 0.9564], ["Si", 0.6785, 0.2554, 0.6382], ["O", 0.5298, 0.2451, 0.524], ["O", 0.3056, 0.7105, 0.8228], ["O", 0.1439, 0.579, 0.5668], ["Sc", 0.9215, 0.1805, 0.8285], ["O", 0.2415, 0.9134, 0.7951], ["Sc", 0.5264, 0.6105, 0.69], ["Sc", 0.6673, 0.1313, 0.7736], ["Sc", 0.4952, 0.8648, 0.6794], ["O", 0.8991, 0.3335, 0.9752], ["Sc", 0.7855, 0.6102, 0.8156], ["O", 0.1145, 0.5972, 0.4647], ["O", 0.9527, 0.0538, 0.9228], ["O", 0.3579, 0.9541, 0.6375], ["O", 0.2457, 0.4798, 0.9402], ["Si", 0.6238, 0.0068, 0.8717], ["O", 0.6709, 0.5352, 0.85], ["O", 0.4597, 0.9346, 0.4834], ["O", 0.3853, 0.3472, 0.9779], ["O", 0.5952, 0.1049, 0.4631], ["Sc", 0.1768, 0.2203, 0.8027], ["Sc", 0.6931, 0.3765, 0.8817], ["Sc", 0.6128, 0.8472, 0.7584], ["O", 0.7521, 0.333, 0.4982], ["Sc", 0.8159, 0.365, 0.748], ["Si", 0.6434, 0.1653, 0.9396], ["O", 0.3178, 0.4972, 0.6316], ["O", 0.7004, 0.9931, 0.7382], ["O", 0.9172, 0.9854, 0.8434], ["O", 0.0162, 0.951, 0.4889], ["O", 0.8548, 0.7482, 0.8617], ["Sc", 0.1535, 0.5385, 0.6278], ["O", 0.7902, 0.9833, 0.6121], ["O", 0.2886, 0.9015, 0.8925], ["O", 0.5805, 0.5843, 0.6328], ["O", 0.0163, 0.3536, 0.5438], ["Sc", 0.8731, 0.2148, 0.9311], ["O", 0.9416, 0.1691, 0.6043], ["O", 0.4999, 0.7164, 0.8679], ["Sc", 0.0922, 0.2171, 0.6324], ["O", 0.3893, 0.1701, 0.6085], ["O", 0.718, 0.5552, 0.4849], ["O", 0.2157, 0.3893, 0.5081], ["O", 0.3906, 0.2293, 0.8865], ["O", 0.0442, 0.8477, 0.8901], ["Si", 0.2504, 0.5781, 0.9059], ["Sc", 0.5046, 0.0475, 0.6109], ["Sc", 0.0924, 0.4932, 0.5191], ["O", 0.2221, 0.2497, 0.7478], ["O", 0.8615, 0.4117, 0.6928], ["O", 0.762, 0.7485, 0.5904], ["O", 0.8193, 0.2116, 0.7838], ["O", 0.93, 0.4751, 0.4803], ["O", 0.3834, 0.866, 0.9735], ["Sc", 0.6006, 0.5987, 0.9053], ["O", 0.5309, 0.1541, 0.9654], ["Sc", 0.4465, 0.5672, 0.5945], ["O", 0.3966, 0.7157, 0.6774], ["Sc", 0.3915, 0.9917, 0.7788], ["Sc", 0.6759, 0.2497, 0.5525], ["O", 0.6104, 0.3173, 0.8321], ["Si", 0.2133, 0.7785, 0.7922], ["O", 0.7184, 0.9173, 0.8891], ["Sc", 0.889, 0.8959, 0.9086], ["O", 0.7894, 0.1285, 0.549], ["Sc", 0.906, 0.3717, 0.5889], ["O", 0.0434, 0.3162, 0.8285], ["O", 0.587, 0.3312, 0.6635], ["O", 0.155, 0.4906, 0.803], ["Sc", 0.2689, 0.0718, 0.5856], ["Sc", 0.0144, 0.6899, 0.8569], ["O", 0.7554, 0.179, 0.6669], ["Sc", 0.7284, 0.5864, 0.5987], ["O", 0.6334, 0.2847, 0.7411], ["O", 0.3839, 0.3602, 0.4509], ["O", 0.3165, 0.6893, 0.9221], ["O", 0.3092, 0.1195, 0.8235], ["O", 0.5246, 0.4684, 0.7242], ["O", 0.477, 0.6035, 0.7998], ["O", 0.74, 0.5188, 0.9263], ["O", 0.8451, 0.2647, 0.8767], ["O", 0.1674, 0.0593, 0.6368], ["O", 0.1013, 0.1753, 0.4675], ["O", 0.8832, 0.8547, 0.9697], ["Sc", 0.3856, 0.3753, 0.9158], ["O", 0.0493, 0.5591, 0.676], ["O", 0.4823, 0.84, 0.8018], ["Si", 0.7088, 0.8644, 0.607], ["O", 0.7403, 0.3375, 0.604], ["O", 0.1898, 0.7022, 0.6318], ["O", 0.5022, 0.1208, 0.7872], ["O", 0.0878, 0.7814, 0.8136], ["O", 0.0668, 0.1004, 0.806], ["O", 0.5974, 0.5726, 0.5552], ["O", 0.9513, 0.9711, 0.5632], ["O", 0.5329, 0.4439, 0.9067], ["O", 0.1526, 0.9788, 0.9555], ["O", 0.7005, 0.2909, 0.9381], ["Sc", 0.3941, 0.3585, 0.5136], ["Sc", 0.4529, 0.102, 0.5075], ["Si", 0.5957, 0.5919, 0.5081], ["O", 0.4061, 0.3807, 0.8025], ["Si", 0.9467, 0.4757, 0.6639], ["Si", 0.4486, 0.7218, 0.8231], ["O", 0.0241, 0.3813, 0.6346], ["O", 0.4143, 0.4142, 0.5697], ["O", 0.1072, 0.7252, 0.9714], ["O", 0.5564, 0.0318, 0.666], ["Sc", 0.4566, 0.2394, 0.8281], ["O", 0.6694, 0.8546, 0.6531], ["Sc", 0.3263, 0.0662, 0.8799], ["O", 0.1304, 0.6306, 0.8929], ["O", 0.949, 0.543, 0.8298], ["O", 0.6147, 0.1772, 0.604], ["Si", 0.0618, 0.9592, 0.5347]]}, "definitions": "The barrier for holes is the channel's valence edge less the insulator's, and that for electrons is the insulator's conduction edge less the channel's. By our own rule, the glass's valence edge passes over one filled level for every 20 anions, which in oxides usually puts it 0.2 to 0.7 eV under the highest, and with nitrogen can put it further. Its conduction edge passes over up to as many empty levels that are spread over fewer than ten atoms.", "run_times": ["r²SCAN and HSE06 on the channel's crystal in our DFT code (8 atoms): 279 s on 16 vCPUs (AMD EPYC).", "melt, quench and vibrations of the glass with PET-MAD, 6 runs (106 atoms): 912 to 1,011 s each on 4 vCPUs (Intel Xeon).", "r²SCAN relaxation of the glass in our DFT code, 6 runs (106 atoms): 208 to 504 s each on 16 vCPUs (AMD EPYC, Intel Xeon).", "levels of the glass in our DFT code, once with HSE06 and twice with dielectric-dependent PBE0, 6 runs (106 atoms): 251 to 939 s each on 16 vCPUs (AMD EPYC, Intel Xeon).", "melt and quench of the insulator on the channel with PET-MAD, 10 runs (251 atoms): 614 to 1,369 s each on 16 vCPUs (AMD EPYC, Intel Xeon).", "r²SCAN relaxation of the stack in our DFT code, 10 runs (251 atoms): 253 to 1,105 s each on 16 vCPUs (AMD EPYC, Intel Xeon)."]}